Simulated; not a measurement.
{"formula": "Tl4AcNp3O12", "space_group": "C2/m", "property": "relaxed structure and formation energy", "method": {"name": "r²SCAN+U (U = 1 eV on Np)", "program": "dft", "known_error": "On 18 oxides and halides of Np and Pu in our tests, each left out of the fit of its elements' energies, it missed measured formation enthalpies by 0.04 eV per atom on average, but, partly against estimated enthalpies, it put some halides 0.05 to 0.27 too low."}, "notes": ["A learned potential took the relaxation's first steps, and DFT finished it. No distortion of lower symmetry was looked for, except any that an order of spins or orbitals brings, so the crystal may be unstable against one.", "The values with spin–orbit coupling rest on a further run, with no atom moved and the spins started along c. All the others leave it out.", "The hull is built from a list of measured and predicted phases of these elements, in the same method. Most of those were relaxed by a learned potential and then loosely by DFT, which in a few left the potential's cell as it was.", "The energies of the metals with a U, and of O₂, F₂ and Cl₂, each have a shift that is fitted to measured formation enthalpies.", "A label such as Tl1 counts that element's sites, in the structure's order.", "The formation energy is relative to hcp Tl, fcc Ac, Np's fitted energy and O₂'s fitted energy.", "Our list of phases has no other structure of this formula, so none was compared.", "The moments on neptunium are the spins alone, without the orbital moment, which opposes the spin and is usually as large or larger. The real moments on neptunium, and their order, may be quite different, or they may vanish.", "Actinium and neptunium have no stable isotopes, so this crystal is radioactive.", "The formation energy isn't corrected for spin–orbit coupling.", "In our tests on NpO₂ and PuO₂, the gap in r²SCAN+U was 0.9 to 1.4 eV too narrow (against the measured gaps in McCleskey et al., J. Appl. Phys. 113, 013515, 2013).", "With spin–orbit coupling a gap in r²SCAN+U is usually too narrow, so it needn't be nearer the real one than the gap without.", "r²SCAN+U can choose the wrong magnetic order, or give one to a crystal that really has none.", "With a U, an order of the f orbitals can distort a crystal far more than it really does."], "caution": "Some of these results are doubtful; see the notes after them.", "structure": {"cell": {"a": 8.773, "b": 12.455, "c": 7.609, "beta": 125.07}, "sites": [["Tl", "2a", 0, 0, 0], ["Tl", "2b", 0, 0.5, 0], ["Tl", "4f", 0.25, 0.25, 0.5], ["Ac", "2c", 0, 0, 0.5], ["Np", "2d", 0, 0.5, 0.5], ["Np", "4e", 0.25, 0.25, 0], ["O", "4g", 0, 0.2478, 0], ["O", "4i", 0.2755, 0, 0.4925], ["O", "8j", 0.129, 0.3692, 0.7618], ["O", "8j", 0.1407, 0.1382, 0.7762]], "relaxed_in": "r²SCAN+U (U = 1 eV on Np)", "before_relaxation": {"source": "a calculated one from the Alexandria database", "space_group": "Im-3m", "cell": {"a": 8.841}, "sites": [["Tl", "8c", 0.25, 0.25, 0.25], ["Ac", "2a", 0, 0, 0], ["Np", "6b", 0, 0.5, 0.5], ["O", "12d", 0.25, 0, 0.5], ["O", "12e", 0.2769, 0, 0]]}}, "values": {"formation_energy_eV_per_atom": -2.491, "energy_above_hull_meV_per_atom": 36, "band_gap_eV": 1.75, "density_g_per_cm3": 9.51, "volume_Å3_per_atom": 17.01, "magnetic_order": "antiferromagnetic", "kind_of_order_is_decided_in_this_method": true, "net_moment_μB_per_formula_unit": 0.0, "band_gap_with_spin_orbit_eV": 1.35, "dimensions_of_bonding": 3, "is_polar": false, "nearest_neighbours_Å": {"Np–O": 1.94, "Ac–O": 2.43, "Tl–O": 3.08}, "neighbours": {"Tl1, Tl2 and Tl3": "12 O at 3.08 to 3.17 Å [TlO₁₂ cuboctahedron]", "Ac": "6 O (4 at 2.43 and 2 at 2.45 Å) [AcO₆ octahedron]", "Np1": "6 O (2 at 1.94 and 4 at 2.30 Å, the nearest two 180° apart) [NpO₆ octahedron, uneven bonds]", "Np2": "6 O (2 at 1.97, 2 at 2.10 and 2 at 2.19 Å) [NpO₆ octahedron, uneven bonds]", "O1 and O3": "2 Np at 2.10 to 2.30 Å (179° apart) and 4 Tl at 3.09 to 3.14 Å", "O2 and O4": "1 Np at 1.94 to 1.97 Å, 1 Ac at 2.43 to 2.45 Å and 4 Tl at 3.08 to 3.17 Å"}, "shortest_distances_of_other_pairs_Å": {"Tl–Ac": 3.8, "Tl–Np": 3.8}, "lowest_mixture_of_other_formulas": [{"formula": "Tl2NpO4", "space_group": "I4/mmm", "share_of_atoms": 0.7, "formation_energy_eV_per_atom": -2.077, "structure_is_by_analogy": true}, {"formula": "AcNpO4", "space_group": "C2/c", "share_of_atoms": 0.3, "formation_energy_eV_per_atom": -3.576, "structure_is_from": "our own calculations"}], "energy_above_that_mixture_meV_per_atom": 36}, "notes_on_the_results": {"notes": ["The crystal's structure is within 0.1 Å of space group I4/mmm.", "The crystal's relaxation began in space group Im-3m with 20 atoms in the primitive cell, and didn't keep that symmetry.", "Through its 12 O, each Tl shares faces with 6 Tl, 2 Ac and 6 Np, and corners with 12 Tl. Through its 6 O, Ac shares faces with 8 Tl, and corners with 6 Np. Through its 6 O, each Np shares faces with 8 Tl, and corners with 2 Ac and 4 Np (Np–O–Np 179°).", "Occupations of the f shells' natural orbitals, out of 1 for each spin, with U = 1 eV on Np: Np2, majority 0.99, 0.45, 0.35, 0.29, 0.15, 0.13, 0.12 and minority 0.34, 0.25, 0.20, 0.14, 0.13, 0.11, 0.00; Np1, majority 0.99, 0.98, 0.46, 0.19, 0.18, 0.08, 0.07 and minority 0.32, 0.15 × 2, 0.07 × 2, 0.04, 0.00. These 5f orbitals are found without spin–orbit coupling, which would mix them, so the real states are combinations of them.", "The electrons with a U may settle in several states, and this is the lowest that a search found in this cell. The orbitals with a U have less symmetry than the starting structure, and the atoms were free to follow.", "Whether the band gap is direct is left open, since the calculated cell, of 40 atoms, is nearly 8 copies of a smaller one, whose bands it folds together.", "Its band edges weren't searched for again with spin–orbit coupling, so its gap with that may be too wide."]}, "run_times": {"relaxation_and_ground_state": ["The learned potential PET-OMat, first guess at the structure, which DFT may not use (20 atoms): 9 s on 4 vCPUs (Intel Xeon).", "r²SCAN+U single point, 6 runs (20 atoms): from 24 s (4×4×4 k-mesh, light settings) to 3.3 min (3×3×3 k-mesh, spin-polarised) on 4 vCPUs (Intel Xeon), summing to 7.1 min.", "r²SCAN+U single point, 31 runs (spin-polarised): from 17 s (20 atoms, 3×3×3 k-mesh, light settings) to 2.4 min (40 atoms, 32 k-points, light settings) on 16 vCPUs (Intel Xeon), summing to 28 min.", "r²SCAN+U search for the lowest filling of the orbitals, 3 runs (spin-polarised, light settings): from 80 s (40 atoms, 4 k-points) to 13 min (20 atoms, 8 k-points) on 4 vCPUs (Intel Xeon), summing to 23 min.", "r²SCAN+U relaxation, 12 runs (spin-polarised): from 1.8 min (20 atoms, 5×5×5 k-mesh, 6 steps) to 33 min (40 atoms, 90 k-points, 5 steps) on 16 vCPUs (Intel Xeon), summing to 1.9 h.", "r²SCAN+U single point with band energies, 3 runs (40 atoms, spin-polarised): from 1.7 min (12 k-points, bands at 10 k-points) to 5.1 min (54 k-points, bands at 48 k-points) on 16 vCPUs (Intel Xeon), summing to 11 min.", "r²SCAN+U+SOC single point with band energies (40 atoms, 12 k-points, bands at 10 k-points): 24 min on 16 vCPUs (Intel Xeon).", "Together these used 49 vCPU-hours."]}}